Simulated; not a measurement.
{"formula": "CrBrCl2", "space_group": "C2/m", "property": "electric field gradients and quadrupole couplings", "method": {"name": "r²SCAN+U+rVV10 (U = 1 eV on Cr)", "program": "dft", "known_error": "In our tests on 74 crystals, none a known magnet or with a U, 83 quadrupole couplings lay typically 10% from the measured ones, but small ones can be far off, and in four salts with nearly degenerate d orbitals Fe's Mössbauer splittings were mostly 1.6 to 3 times too large."}, "notes": ["The gradients are for atoms at rest. Vzz is the tensor's principal value of largest size. A coupling is the size of eQVzz/h, for the isotope's tabulated quadrupole moment Q (Stone, IAEA, INDC(NDS)-0833, 2021).", "The gradients are those of the magnetic state, whose order, uneven filling of the orbitals or slight distortion can give a site a gradient or an asymmetry that the structure's symmetry forbids. Where it makes a site's atoms differ, the largest is given. An NQR line leaves out the hyperfine field of that order, which would split it.", "The remaining notes are on the crystal's structure and ground state.", "In our tests on five chlorides and bromides, the gap in r²SCAN with a U was up to 1.5 eV too narrow.", "r²SCAN+U+rVV10 can choose the wrong magnetic order, or give one to a crystal that really has none."], "caution": "The crystal's structure or ground state is in some doubt; see the notes after the results.", "values": {"sites": {"Cr": {"Vzz_1e21_V_per_m2": -0.33, "asymmetry": 0.66, "isotope": "53Cr", "quadrupole_coupling_size_MHz": 1.18, "highest_NQR_line_MHz": 0.632}, "Br": {"Vzz_1e21_V_per_m2": -29.6, "asymmetry": 0.24, "isotope": "79Br", "quadrupole_coupling_size_MHz": 221, "highest_NQR_line_MHz": 111}, "Cl": {"Vzz_1e21_V_per_m2": -12.8, "asymmetry": 0.38, "Vzz_axis": "at 89° to its shortest bond (to Cr)", "isotope": "35Cl", "quadrupole_coupling_size_MHz": 25.3, "highest_NQR_line_MHz": 13.0}}}, "structure": {"cell": {"a": 6.014, "b": 10.738, "c": 6.15, "beta": 107.13}, "sites": [["Cr", "4g", 0, 0.1697, 0], ["Br", "4i", 0.227, 0, 0.2457], ["Cl", "8j", 0.2467, 0.3209, 0.227]], "relaxed_in": "r²SCAN+U+rVV10 (U = 1 eV on Cr)", "starting_structure": "a calculated one, made by putting other elements into a structure from the Materials Project or the Crystallography Open Database and relaxing it with the learned potential PET-OMat"}, "ground_state": {"method": "r²SCAN+U+rVV10", "program": "dft", "energy_above_hull_meV_per_atom": 1, "magnetic_order": "ferromagnetic", "kind_of_order_is_decided_in_this_method": false}, "notes_on_the_results": {"notes": ["By Löwdin's projections, Cl's p orbital along the axis of Vzz holds 1.94 electrons, and the two across it 1.74 each on average. These counts move charge from anions to cations, so they compare only between sites with like neighbours, and to about 0.03 electron. In our tests an imbalance of under 0.2 electron followed the gradient poorly.", "The remaining notes are on the crystal's structure and ground state.", "The magnetic order is undecided, since the lowest states are too close to rank with confidence.", "The gap depends on the order: in r²SCAN+U+rVV10 and on the same k-points, another state, with opposed spins and no net moment, has a gap that is 0.29 eV wider."]}, "run_times": {"this_property": ["r²SCAN+U+rVV10 single point with electric field gradients (8 atoms, 192 k-points, spin-polarised): 24 s on 16 vCPUs (Intel Xeon).", "r²SCAN+U+rVV10 single point (8 atoms, 192 k-points, spin-polarised): 31 s on 16 vCPUs (Intel Xeon).", "Together these used 15 vCPU-minutes."]}}